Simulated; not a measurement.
{"formula": "Pm6ZnSi2S14", "space_group": "P3", "property": "relaxed structure and formation energy", "method": {"name": "r²SCAN", "program": "our DFT code", "known_error": "On compounds of trivalent lanthanides with 4f in the core in our tests, it missed measured volumes by 1.5% and five formation enthalpies by 0.1 eV per atom on average. Its competing phases and elements may have used any of our builds. Put on one zero, their energies agreed within 0.13 meV per atom in nine of ten, but about one magnetic run in fifty ended in another state."}, "notes": ["A learned potential took the relaxation's first steps, and DFT finished it. No distortion of lower symmetry was looked for, except any that an order of spins or orbitals brings, so the crystal may be unstable against one.", "The hull is built from a list of measured and predicted phases of these elements, in the same method. Most of those were relaxed by a learned potential and then loosely by DFT, which in a few left the potential's cell as it was.", "The density takes Pm's mass number as 145.", "A label such as Pm1 counts that element's sites, in the structure's order.", "Our list of phases has no other structure of this formula, so none was compared.", "Pm is calculated as trivalent, with its 4f electrons held in the core, so their moment and levels are left out. Its PAW file is pslibrary's, regenerated with an added f projector that was set by agreement with VASP.", "Holding 4f in the core leaves false steps in formation energy from one lanthanide to the next. The energy above the hull mostly cancels these steps. A frozen 4f shell overstates the lanthanides' contraction. In our r²SCAN tests against measured cells, insulators' volumes were typically 2% too large with Pr or Nd and 1 to 2% too small with Dy to Tm, against 0.5% too large with Y, La or Lu.", "Promethium has no stable isotope, so this crystal is radioactive.", "The gap in r²SCAN is usually too narrow, but the 4f levels that are left out, above all Pr's and Tb's, can really lie inside a wide gap, and make the real one narrower still."], "structure": {"cell": {"a": 10.117, "c": 5.703}, "sites": [["Pm", "3d", 0.1243, 0.356, 0], ["Pm", "3d", 0.3572, 0.232, 0.4954], ["Zn", "1a", 0, 0, 0.7508], ["Si", "1b", "1/3", "2/3", 0.4151], ["Si", "1c", "2/3", "1/3", 0.907], ["S", "1b", "1/3", "2/3", 0.7818], ["S", "1c", "2/3", "1/3", 0.2744], ["S", "3d", 0.0868, 0.2454, 0.5261], ["S", "3d", 0.1117, 0.5885, 0.2704], ["S", "3d", 0.2466, 0.1617, 0.0045], ["S", "3d", 0.5233, 0.1114, 0.7643]], "relaxed_in": "r²SCAN", "before_relaxation": {"source": "a guess, made by putting other elements into another crystal's structure, and relaxing or resizing it with learned potentials", "space_group": "P3", "cell": {"a": 10.179, "c": 5.671}, "sites": [["Pm", "3d", 0.1214, 0.3555, 0], ["Pm", "3d", 0.3558, 0.2335, 0.4977], ["Zn", "1a", 0, 0, 0.7564], ["Si", "1b", "1/3", "2/3", 0.4134], ["Si", "1c", "2/3", "1/3", 0.9089], ["S", "1b", "1/3", "2/3", 0.7834], ["S", "1c", "2/3", "1/3", 0.2796], ["S", "3d", 0.0851, 0.2465, 0.5217], ["S", "3d", 0.1124, 0.5909, 0.2668], ["S", "3d", 0.247, 0.1643, 0.001], ["S", "3d", 0.5222, 0.1124, 0.7633]]}}, "values": {"formation_energy_eV_per_atom": -1.877, "energy_above_hull_meV_per_atom": 0, "band_gap_eV": 2.25, "gap_is_direct": false, "least_direct_gap_eV": 2.33, "density_g_per_cm3": 4.73, "volume_Å3_per_atom": 21.98, "magnetic_order_without_4f_moments": "none", "dimensions_of_bonding": 3, "is_polar": true, "nearest_neighbours_Å": {"Si–S": 2.09, "Zn–S": 2.53, "Pm–S": 2.8}, "neighbours": {"Pm1 and Pm2": "8 S at 2.80 to 3.16 Å", "Zn": "6 S (3 at 2.53 and 3 at 2.63 Å) [ZnS₆ octahedron, angles 85 to 97°]", "Si1 and Si2": "4 S at 2.09 to 2.14 Å [SiS₄ tetrahedron, angles 106 to 113°]", "S1, S2, S4 and S6": "1 Si at 2.09 to 2.14 Å and 3 Pm at 2.86 to 3.04 Å", "S3 and S5": "1 Zn at 2.53 to 2.63 Å and 4 Pm at 2.80 to 3.16 Å"}, "shortest_distances_of_other_pairs_Å": {"Pm–Zn": 3.47, "Pm–Si": 3.63}, "lowest_mixture_of_other_formulas": [{"formula": "Pm2SiS5", "space_group": "P2_1/c", "share_of_atoms": 0.696, "formation_energy_eV_per_atom": -1.808, "structure_is_by_analogy": true}, {"formula": "Pm2S3", "space_group": "Pnma", "share_of_atoms": 0.217, "formation_energy_eV_per_atom": -2.397, "structure_is_by_analogy": true}, {"formula": "ZnS", "space_group": "F-43m", "share_of_atoms": 0.087, "formation_energy_eV_per_atom": -0.982, "structure_is_from": "the Materials Project"}], "energy_above_that_mixture_meV_per_atom": -12}, "notes_on_the_results": {"notes": ["Through its 8 S, each Pm shares faces with 2 Pm and 1 Zn, edges with 4 Pm and 1 Si, and corners with 6 Pm, 1 Zn and 2 Si. Through its 6 S, Zn shares faces with 6 Pm, and corners with 6 Pm. Through its 4 S, each Si shares edges with 3 Pm, and corners with 6 Pm.", "The formation energy is relative to double hcp Pm, hcp Zn, diamond Si and orthorhombic S₈.", "The relaxed crystal is itself among the listed phases, one built by analogy with a form of La₆ZnSi₂S₁₄.", "No moments survive from a start with parallel spins.", "The band gap is indirect, from Γ to a point near k = (0.32, 0.32, 0). The least direct gap lies at a point near k = (0.43, 0.12, 0). Here k is in the reciprocal axes of the conventional cell."]}, "run_times": {"relaxation_and_ground_state": ["The learned potential PET-OMat, first guess at the structure, which DFT may not use (23 atoms): 14 s on 4 vCPUs (AMD EPYC).", "Our DFT code, r²SCAN single point (23 atoms, 24 k-points, spin-polarised): 34 s on 4 vCPUs (Intel Xeon).", "Our DFT code, r²SCAN single point (23 atoms, 112 k-points): 14 s on 16 vCPUs (Intel Xeon).", "Our DFT code, r²SCAN relaxation (23 atoms, 24 k-points, 6 steps): 10 s on 16 vCPUs (AMD EPYC).", "Our DFT code, r²SCAN single point with band energies, 3 runs (23 atoms, 24 k-points): from 12 s (bands at 26 k-points) to 20 s (bands at 36 k-points) on 16 vCPUs (Intel Xeon), summing to 49 s.", "Together these used 23 vCPU-minutes."]}}